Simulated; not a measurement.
{"formula": "PdSe2", "space_group": "Pbca", "property": "a first look at the phonon spectrum and its stability", "method": {"name": "harmonic phonons in a learned potential, starting from the crystal as relaxed in r²SCAN+rVV10", "program": "the learned potential PET-MAD", "settings": {"potential": "PET-MAD"}, "run_in": "PET-MAD", "by_quantity": ["standard entropy: PET-MAD, harmonic, on a structure that the potential relaxed and DFT didn't, at 298 K", "heat capacity: PET-MAD, harmonic, at constant volume, on a structure that the potential relaxed and DFT didn't, at 298 K", "highest phonon at Γ without LO–TO splitting: PET-MAD, harmonic, on a structure that the potential relaxed and DFT didn't"], "in_general": "The potential, and not DFT, relaxes the crystal. Force constants come from moving each atom in a supercell. A potential has no electric fields or spins, so the LO–TO splitting is missing. In PET-MAD, 14 of 217 non-magnetic crystals known at room temperature have imaginary modes, and nine in ten of the stable ones' entropies lie within 8% of measured ones (CRC Handbook; Robie and Hemingway, 1995). The potential gives the forces, and no DFT is run. Our own scripts relax the crystal, and find the force constants and frequencies at the calculated wavevectors. phonopy interpolates, and the scripts sum over its modes.", "caveats": ["PET-MAD learned no dispersion forces, so the low modes that move whole layers, chains or molecules are unsure."]}, "notes": ["Dispersion: every mode's frequency in cm⁻¹ along three lines from Γ, in the reciprocal axes of the conventional cell, up to the wave that doubles the primitive cell. A point with * is interpolated."], "values": {"has_no_imaginary_phonon_by_a_learned_potential": true, "lowest_optical_phonon_at_Γ_(negative_if_imaginary)_by_a_learned_potential_in_cm⁻¹": 25, "highest_phonon_at_Γ_without_the_LO_shift_by_a_learned_potential_in_cm⁻¹": 263, "lowest_phonon_among_the_waves_that_double_the_cell_(negative_if_imaginary)_by_a_learned_potential_in_cm⁻¹": 17, "most_imaginary_phonon_(negative_or_0_if_there_is_none)_by_a_learned_potential_in_cm⁻¹": 0, "top_of_the_phonon_spectrum_by_a_learned_potential_in_cm⁻¹": 269, "mean_phonon_frequency_by_a_learned_potential_in_cm⁻¹": 156, "ratio_of_the_lowest_phonon_gap's_upper_edge_to_its_lower_(1_if_there_is_no_gap)_by_a_learned_potential": 1.05, "zero-point_energy_by_a_learned_potential_in_meV_per_atom": 29.0, "vibrational_entropy_at_298_K_by_a_learned_potential_in_J/(K·mol_of_atoms)": 36.7, "harmonic_heat_capacity_at_298_K_by_a_learned_potential_in_J/(K·mol_of_atoms)": 23.6}, "structure": {"cell": {"a": 5.772, "b": 5.898, "c": 7.707}, "sites": [["Pd", "4a", 0, 0, 0], ["Se", "8c", 0.1116, 0.1186, 0.4063]], "relaxed_in": "r²SCAN+rVV10", "starting_structure": "a measured one from the Crystallography Open Database"}, "notes_on_the_results": {"notes": ["Harmonic phonons in the learned potential PET-MAD, which learned r²SCAN, from moving each atom in a supercell at least 16 Å across. The potential itself relaxed the crystal, to 22.64 Å³ per atom, and every value here is for that structure, which DFT didn't relax. PET-MAD learned no dispersion forces, so the low modes that move whole layers, chains or molecules are unsure.", "Stability: no mode is imaginary at the wavevectors that were calculated, and the interpolation finds none between them, though it can miss a weak instability to a uniform strain.", "At Γ the optical modes are at 25, 32, 46, 76, 80, 89, 92, 117, 121, 126, 128, 129, 133, 140, 141, 142, 150, 198, 198, 206, 207, 216, 217, 218, 221, 241, 243, 244, 246, 254, 256, 262 and 263 cm⁻¹. The whole spectrum's top is 269 cm⁻¹.", "On the zone's boundary, where a wave doubles the cell, the lowest mode at each point is 17 cm⁻¹ at q = (0, 0, 1/2), 34 cm⁻¹ at q = (1/2, 0, 0), 36 cm⁻¹ at q = (1/2, 0, 1/2), 39 cm⁻¹ at q = (0, 1/2, 0), 41 cm⁻¹ at q = (0, 1/2, 1/2), 49 cm⁻¹ at q = (1/2, 1/2, 0) and 52 cm⁻¹ at q = (1/2, 1/2, 1/2). The softest has 59% of its kinetic energy on Se and 41% on Pd, and moves the atoms mostly along b. Here q is in the reciprocal axes of the conventional cell.", "Branches, with each element's share of their kinetic energy: 16 from 0 to 133 cm⁻¹ (56% Se, 44% Pd); 16 from 139 to 246 cm⁻¹ (69% Se, 31% Pd); 4 from 254 to 269 cm⁻¹ (98% Se). The widest gap between them spans 8 cm⁻¹. The lowest gap runs from 133 to 139 cm⁻¹, and the frequency of its upper edge is 1.05 times that of its lower edge.", "The mean frequency is 156 cm⁻¹. By element it is 141 for Pd and 164 for Se. At 298 K the root-mean-square displacement along one axis, averaged over all directions, is 0.120 Å for Pd and 0.115 Å for Se.", "The zero-point energy is 29.0 meV per atom, and the vibrational free energy, with it, is −32 meV per atom at 298 K, −176 at 600 K and −426 at 1000 K. At 298 K the entropy is 36.7 and the heat capacity at constant volume 23.6 J/(K·mol of atoms), which is 95% of 3R. These leave out anharmonicity, thermal expansion and any part of the electrons or spins.", "Along (ζ, 0, 0), ζ = 0: 0 (×3), 25, 32, 46, 76, 80, 89, 92, 117, 121, 126, 128, 129, 133, 140, 141, 142, 150, 198, 198, 206, 207, 216, 217, 218, 221, 241, 243, 244, 246, 254, 256, 262, 263; ζ = 1/4*: 19, 38, 42, 45, 48, 54, 77, 77, 87, 95, 105, 115, 116, 119, 126, 127, 150, 152, 153, 162, 184, 185, 200, 203, 219, 220, 225, 225, 239, 240, 240, 241, 259, 260, 264, 265; ζ = 1/2: 34 (×2), 39 (×2), 78 (×2), 83 (×2), 87 (×2), 101 (×2), 114 (×2), 119 (×2), 168 (×2), 169 (×2), 174 (×2), 182 (×2), 229 (×2), 231 (×2), 234 (×2), 234 (×2), 265 (×2), 267 (×2).", "Along (0, ζ, 0), ζ = 0: as above; ζ = 1/4*: 14, 39, 42, 52, 67, 68, 68, 69, 85, 91, 106, 107, 115, 122, 127, 128, 150, 155, 156, 160, 185, 187, 197, 198, 217, 219, 225, 228, 237, 238, 244, 245, 258, 260, 263, 264; ζ = 1/2: 39 (×2), 45 (×2), 76 (×2), 82 (×2), 89 (×2), 97 (×2), 120 (×2), 125 (×2), 168 (×2), 168 (×2), 174 (×2), 179 (×2), 223 (×2), 224 (×2), 239 (×2), 240 (×2), 263 (×2), 265 (×2).", "Along (0, 0, ζ), ζ = 0: as above; ζ = 1/4*: 9, 12, 17, 23, 30, 41, 77, 80, 90, 92, 118, 121, 126, 127, 129, 132, 140, 140, 143, 148, 198, 198, 206, 207, 216, 217, 218, 220, 241, 243, 245, 246, 255, 256, 262, 262; ζ = 1/2: 17 (×2), 23 (×2), 30 (×2), 79 (×2), 91 (×2), 121 (×2), 125 (×2), 131 (×2), 139 (×2), 145 (×2), 198 (×2), 206 (×2), 217 (×2), 219 (×2), 242 (×2), 245 (×2), 256 (×2), 262 (×2)."]}, "run_times": {"this_calculation": ["The learned potential PET-MAD, relaxation, and finite-displacement phonons in a supercell (192 atoms, 72 displacements): 55 s on 4 vCPUs (AMD EPYC).", "phonopy, phonon spectrum and thermal properties from given force constants (12 atoms): 2 s on 4 vCPUs (AMD EPYC).", "phonopy, phonon dispersion from given force constants (12 atoms): 2 s on 4 vCPUs (AMD EPYC).", "Together these used 3.9 vCPU-minutes."]}}